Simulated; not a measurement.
{"material": "amorphous SiO₂/largely crystalline HfO₂ with an oxide layer of 75% Ce and 25% Ga", "family": "dipole layers between amorphous silica and largely crystalline hafnia", "design": {"dopant": "Ce", "codopant": "Ga", "share": 25}, "added_cations_1e14_per_cm2": {"Ce": 5.44, "Ga": 1.81}, "method": "Learned potentials made this structure. NEP89 quenched the two films, and PET-MAD relaxed them, and then, with every mass set to 25 u, melted the middle of the stack at 5000 K, held it at 3200 K for 4.5 ps, cooled it to 1400 K in 9 ps and then to 100 K, and relaxed it. r²SCAN at 500 eV (PAW, Γ point, dipole correction) then relaxed it for up to 12 steps, towards 0.12 eV/Å. Atoms tagged 0 stayed where the potentials put them, and those tagged 2 moved as one body. The undoped stacks' and crystalline oxides' values were calculated beforehand in the DFT code, with the same PAW files. A threshold shift is the vacuum step of a blank, which is the same stack with a layer of HfO₂, less this stack's.", "check_against_measurements": "This method missed its check: for six elements, differences between mean shifts were 0.32 V off, where 0.25 was allowed and predicting no change gives 0.44. That supports a large change's direction, and not its size. The other quantities are unchecked. No measured shift was compared for Ce. No measured shift was compared for Ga.", "limits": "There is no silicon channel, gate metal or fixed charge, and the layer was put at the interface by hand. The potentials have no explicit long-range electrostatics. PET-MAD's energies favour large dipoles more than r²SCAN's do, so it probably exaggerates differences between layers. The slab's free faces can set its gap. The melt's height is fixed by an assumed volume for each oxide, which the added thickness mostly repeats.", "note": "This is one small glass. Its step scatters from glass to glass by 0.6 to 1.2 V, depending on the layer, so only the mean of many is a prediction. A state's shares are as the DFT code divides it among the atoms, and another division would give other shares.", "zero_of_the_shifts": "The blank only adds HfO₂ to HfO₂, which should shift nothing, yet its vacuum step lies 0.26 ± 0.05 V from that of the stack with no layer, for an unknown cause. So the zero of these shifts is unsure by about that much, and those from the blank were mostly more negative than the measured ones.", "threshold_shift_of_all_cells_V": {"mean": -0.463, "standard_error": 0.065, "cells": 123, "mean_from_the_stack_with_no_layer": -0.201}, "r2SCAN": {"vacuum_step_hafnia_less_silica_eV": -0.128, "slab_gap_eV": 0.386, "highest_filled_state_shares": {"O": 0.93, "Si": 0.0, "Hf": 0.07, "Ce": 0.0, "Ga": 0.0}, "lowest_empty_state_shares": {"O": 0.03, "Si": 0.0, "Hf": 0.0, "Ce": 0.97, "Ga": 0.0}, "threshold_shift_V": -1.649, "largest_force_left_eV_per_angstrom": 0.08, "dopants": {"Ce": {"effective_coordination_number": 4.53, "oxygen_bond_angstrom": 2.187, "share_of_its_oxygens_on_Si": 0.48, "share_of_its_oxygens_on_Hf": 0.43}, "Ga": {"effective_coordination_number": 3.96, "oxygen_bond_angstrom": 1.835, "share_of_its_oxygens_on_Si": 0.38, "share_of_its_oxygens_on_Hf": 0.62}}, "Si_O_Si_bridges": 41, "oxygens_on_one_Si": 14, "O_O_bonds": 0}, "structure_from_the_learned_potentials": {"cell_angstrom": [10.5, 10.5, 30.0], "elements": "O O Si O Si Si Si O O O O Si O O O O O O O Si O Si O Si O Si Si O O Si O Si O O O O O Si O O Si O Si Si O O Si O O O O Si Si O O O Si O Si O O O O O O O O Si O Si Si O O O O O Hf O O Hf Hf Hf O O Hf O O O O O Hf O O Hf Hf Hf Hf O O O O O Hf O Hf O O O Hf O O O O O O O Hf Hf Hf Hf Hf O Hf Hf O O O O O O Hf O O Hf O O O Hf O O Hf O O O Ce O O O O O O O Ce O Ga O O Ce Ce O O Ga Ce O Ce O O", "tags": "10101110010010010110101010010010010000111011101000000100111001110110001011212111111121122221121212111121122121122222111111212111111121111221111111111111111111111111111", "positions_angstrom": [[3.578, 1.397, 10.193], [4.858, 1.587, 7.754], [5.14, 7.064, 9.548], [4.294, 5.002, 6.833], [0.022, 2.77, 11.727], [2.695, 1.675, 11.576], [9.5, 6.19, 14.107], [9.667, 4.363, 6.237], [8.791, 8.791, 8.38], [10.154, 9.496, 15.99], [9.619, 6.216, 7.9], [8.195, 3.984, 6.858], [4.685, 6.33, 10.905], [8.882, 0.385, 5.286], [7.023, 5.058, 6.502], [9.832, 3.802, 10.693], [2.601, 3.229, 6.021], [4.265, 9.907, 14.461], [7.566, 2.564, 10.604], [2.325, 1.642, 6.122], [0.154, 1.504, 16.678], [7.65, 1.052, 6.132], [0.668, 6.266, 14.283], [9.894, 7.629, 8.637], [3.484, 7.82, 12.694], [5.708, 5.776, 7.089], [1.197, 8.036, 6.361], [9.505, 6.111, 12.449], [0.794, 8.129, 7.958], [0.125, 5.529, 6.806], [5.993, 8.422, 9.812], [8.999, 10.402, 8.386], [2.305, 1.253, 7.725], [4.324, 5.362, 13.44], [0.942, 1.291, 5.379], [7.701, 0.554, 7.684], [5.988, 5.991, 8.677], [3.509, 1.893, 8.632], [7.359, 10.436, 11.132], [7.677, 7.818, 11.609], [3.756, 6.236, 12.212], [0.524, 9.231, 5.508], [6.653, 9.002, 11.178], [4.657, 8.739, 13.43], [2.002, 2.887, 18.084], [8.339, 3.732, 8.454], [1.284, 2.639, 16.614], [3.242, 3.494, 8.641], [4.696, 9.592, 7.198], [5.389, 7.23, 6.428], [7.774, 2.646, 6.079], [4.857, 0.524, 6.496], [4.173, 8.086, 7.105], [7.869, 5.382, 10.51], [3.883, 7.493, 8.599], [3.593, 0.827, 5.513], [8.351, 3.886, 10.05], [2.236, 2.159, 15.345], [8.658, 6.627, 11.177], [1.544, 5.079, 7.466], [6.196, 0.616, 5.598], [1.67, 8.851, 14.421], [6.065, 1.696, 13.622], [9.88, 7.286, 10.244], [0.556, 6.672, 5.74], [9.31, 0.636, 9.768], [2.224, 5.766, 12.023], [10.387, 0.167, 5.866], [2.803, 8.039, 6.245], [2.924, 4.26, 7.236], [8.349, 1.169, 10.962], [10.269, 0.291, 7.476], [4.971, 2.799, 21.581], [8.512, 1.214, 21.852], [6.091, 4.514, 22.891], [3.726, 7.543, 16.283], [1.816, 6.261, 23.867], [5.032, 6.243, 21.411], [3.12, 4.472, 20.077], [1.527, 6.333, 20.121], [9.15, 8.167, 19.938], [5.258, 9.062, 16.18], [9.844, 2.609, 19.556], [8.588, 7.856, 21.916], [9.501, 1.012, 23.645], [7.361, 3.354, 20.033], [3.556, 0.725, 19.892], [6.089, 1.014, 22.898], [8.287, 2.762, 23.992], [3.146, 8.012, 23.829], [6.979, 6.267, 22.272], [5.523, 7.737, 14.339], [5.425, 9.043, 18.347], [1.816, 9.758, 23.871], [4.067, 7.975, 21.999], [6.98, 2.763, 22.273], [1.393, 2.666, 20.147], [8.285, 6.256, 23.988], [7.385, 6.492, 20.191], [10.009, 6.31, 19.502], [0.947, 0.771, 20.331], [5.381, 5.4, 18.112], [9.503, 4.512, 23.632], [1.723, 9.482, 17.908], [6.697, 3.441, 17.982], [3.142, 1.01, 23.818], [0.065, 2.754, 22.929], [4.75, 0.489, 16.72], [6.98, 9.764, 22.276], [8.507, 4.58, 21.894], [2.517, 6.239, 21.999], [8.285, 9.758, 23.998], [0.064, 6.26, 22.932], [0.063, 9.758, 22.94], [6.089, 8.014, 22.899], [0.776, 4.507, 24.705], [4.063, 4.524, 21.978], [4.164, 0.98, 21.997], [5.205, 0.71, 18.735], [9.143, 4.512, 19.939], [3.538, 4.448, 18.117], [8.757, 7.574, 14.404], [9.502, 8.012, 23.641], [8.472, 8.378, 16.194], [3.144, 4.514, 23.817], [4.794, 2.775, 18.331], [9.431, 1.573, 12.125], [2.618, 9.759, 22.017], [9.475, 10.108, 18.838], [3.172, 7.895, 20.126], [6.296, 7.221, 18.64], [5.038, 9.676, 21.52], [0.776, 1.012, 24.714], [8.313, 1.083, 19.739], [7.094, 9.685, 15.812], [2.267, 0.372, 12.466], [7.219, 1.52, 17.991], [1.815, 2.759, 23.865], [0.775, 8.007, 24.712], [6.325, 1.051, 20.309], [2.078, 9.678, 19.97], [6.516, 7.205, 16.584], [0.62, 4.48, 20.639], [2.498, 2.658, 21.939], [0.784, 0.207, 14.111], [7.77, 9.608, 20.443], [8.493, 4.518, 17.89], [8.131, 7.932, 18.191], [10.135, 6.814, 16.712], [1.308, 2.247, 10.924], [10.402, 9.409, 12.632], [3.272, 2.749, 12.682], [5.392, 5.679, 15.467], [2.14, 6.033, 18.194], [9.632, 5.03, 16.573], [0.454, 3.302, 13.181], [0.664, 4.067, 16.154], [2.18, 4.228, 14.016], [4.813, 1.789, 14.902], [8.792, 5.011, 14.918], [3.475, 4.592, 15.975], [0.157, 10.408, 17.531], [1.066, 7.788, 12.522], [0.642, 8.274, 20.385], [1.649, 7.587, 16.48], [6.157, 3.728, 15.998], [5.47, 9.3, 12.187]]}, "structure_after_r2SCAN": {"cell_angstrom": [10.5, 10.5, 30.0], "elements": "O O Si O Si Si Si O O O O Si O O O O O O O Si O Si O Si O Si Si O O Si O Si O O O O O Si O O Si O Si Si O O Si O O O O Si Si O O O Si O Si O O O O O O O O Si O Si Si O O O O O Hf O O Hf Hf Hf O O Hf O O O O O Hf O O Hf Hf Hf Hf O O O O O Hf O Hf O O O Hf O O O O O O O Hf Hf Hf Hf Hf O Hf Hf O O O O O O Hf O O Hf O O O Hf O O Hf O O O Ce O O O O O O O Ce O Ga O O Ce Ce O O Ga Ce O Ce O O", "tags": "10101110010010010110101010010010010000111011101000000100111001110110001011212111111121122221121212111121122121122222111111212111111121111221111111111111111111111111111", "positions_angstrom": [[3.582, 1.372, 10.184], [4.858, 1.587, 7.754], [5.147, 7.063, 9.546], [4.294, 5.002, 6.833], [0.032, 2.719, 11.727], [2.713, 1.62, 11.583], [9.539, 6.08, 14.104], [9.667, 4.363, 6.237], [8.791, 8.791, 8.38], [10.197, 9.403, 15.956], [9.619, 6.216, 7.9], [8.195, 3.984, 6.858], [4.697, 6.32, 10.901], [8.882, 0.385, 5.286], [7.023, 5.058, 6.502], [9.856, 3.742, 10.672], [2.601, 3.229, 6.021], [4.304, 9.847, 14.456], [7.567, 2.536, 10.604], [2.325, 1.642, 6.122], [0.293, 1.343, 16.597], [7.65, 1.052, 6.132], [0.71, 6.162, 14.272], [9.894, 7.629, 8.637], [3.5, 7.756, 12.72], [5.708, 5.776, 7.089], [1.197, 8.036, 6.361], [9.55, 6.071, 12.439], [0.794, 8.129, 7.958], [0.125, 5.529, 6.806], [6.027, 8.4, 9.801], [8.999, 10.402, 8.386], [2.305, 1.253, 7.725], [4.327, 5.282, 13.41], [0.942, 1.291, 5.379], [7.701, 0.554, 7.684], [5.988, 5.991, 8.677], [3.509, 1.893, 8.632], [7.378, 10.392, 11.147], [7.686, 7.771, 11.628], [3.767, 6.186, 12.205], [0.524, 9.231, 5.508], [6.674, 8.961, 11.184], [4.69, 8.677, 13.431], [2.047, 2.786, 18.064], [8.339, 3.732, 8.454], [1.355, 2.548, 16.597], [3.242, 3.494, 8.641], [4.696, 9.592, 7.198], [5.389, 7.23, 6.428], [7.774, 2.646, 6.079], [4.857, 0.524, 6.496], [4.173, 8.086, 7.105], [7.895, 5.347, 10.522], [3.883, 7.493, 8.599], [3.593, 0.827, 5.513], [8.365, 3.851, 10.052], [2.322, 2.127, 15.32], [8.681, 6.596, 11.183], [1.544, 5.079, 7.466], [6.196, 0.616, 5.598], [1.722, 8.734, 14.434], [6.212, 1.606, 13.578], [9.879, 7.275, 10.239], [0.556, 6.672, 5.74], [9.306, 0.624, 9.771], [2.23, 5.746, 11.986], [10.387, 0.167, 5.866], [2.803, 8.039, 6.245], [2.924, 4.26, 7.236], [8.346, 1.142, 10.978], [10.269, 0.291, 7.476], [4.983, 2.686, 21.564], [8.521, 1.115, 21.83], [6.095, 4.402, 22.88], [3.805, 7.448, 16.267], [1.821, 6.148, 23.857], [5.046, 6.13, 21.401], [3.147, 4.364, 20.068], [1.539, 6.227, 20.145], [9.166, 8.05, 19.942], [5.32, 9.001, 16.176], [9.86, 2.504, 19.524], [8.591, 7.737, 21.906], [9.506, 0.9, 23.635], [7.363, 3.277, 20.004], [3.573, 0.629, 19.875], [6.094, 0.902, 22.888], [8.292, 2.65, 23.982], [3.15, 7.9, 23.818], [6.983, 6.154, 22.262], [5.583, 7.674, 14.308], [5.462, 8.974, 18.32], [1.821, 9.646, 23.861], [4.087, 7.863, 22.004], [6.984, 2.651, 22.262], [1.41, 2.543, 20.14], [8.29, 6.144, 23.977], [7.404, 6.391, 20.171], [10.036, 6.2, 19.499], [0.944, 0.646, 20.266], [5.395, 5.322, 18.107], [9.508, 4.4, 23.622], [1.759, 9.328, 17.882], [6.728, 3.361, 18.009], [3.146, 0.898, 23.808], [0.069, 2.642, 22.919], [4.805, 0.42, 16.692], [6.984, 9.652, 22.265], [8.513, 4.475, 21.878], [2.536, 6.126, 21.992], [8.289, 9.646, 23.988], [0.068, 6.148, 22.921], [0.068, 9.646, 22.93], [6.093, 7.902, 22.889], [0.781, 4.395, 24.695], [4.085, 4.411, 21.991], [4.176, 0.873, 22.002], [5.227, 0.632, 18.726], [9.173, 4.408, 19.938], [3.574, 4.359, 18.145], [8.785, 7.452, 14.416], [9.506, 7.9, 23.631], [8.524, 8.28, 16.208], [3.148, 4.402, 23.807], [4.815, 2.693, 18.294], [9.438, 1.537, 12.126], [2.627, 9.648, 22.001], [9.473, 9.988, 18.772], [3.194, 7.775, 20.11], [6.317, 7.14, 18.636], [5.052, 9.568, 21.497], [0.78, 0.9, 24.704], [8.347, 0.966, 19.72], [7.158, 9.596, 15.805], [2.309, 0.324, 12.497], [7.247, 1.457, 17.965], [1.82, 2.647, 23.855], [0.779, 7.894, 24.702], [6.359, 0.947, 20.285], [2.114, 9.566, 19.977], [6.55, 7.119, 16.58], [0.641, 4.36, 20.637], [2.503, 2.536, 21.922], [0.886, 0.124, 14.209], [7.8, 9.501, 20.434], [8.514, 4.434, 17.871], [8.158, 7.823, 18.183], [10.17, 6.704, 16.694], [1.311, 2.16, 10.941], [10.46, 9.351, 12.709], [3.296, 2.703, 12.665], [5.394, 5.629, 15.465], [2.15, 5.936, 18.194], [9.657, 4.916, 16.561], [0.477, 3.293, 13.158], [0.687, 3.952, 16.143], [2.223, 4.154, 14.026], [4.982, 1.726, 14.88], [8.861, 4.87, 14.883], [3.446, 4.596, 15.959], [0.211, 10.286, 17.532], [1.088, 7.715, 12.578], [0.662, 8.174, 20.372], [1.722, 7.42, 16.524], [6.164, 3.69, 15.975], [5.458, 9.239, 12.16]]}, "run_times": ["melt and quench of 2 cells with the learned potential PET-MAD, 64 runs (167 atoms): 2,063 to 5,001 s each on 4 vCPUs (AMD EPYC, Intel Xeon).", "r²SCAN relaxation, 128 runs (167 atoms): 434 to 13,799 s each on 16 vCPUs (AMD EPYC, Intel Xeon).", "HSE06 single point, 4 runs (167 atoms): 563 to 1,136 s each on 16 vCPUs (AMD EPYC, Intel Xeon)."]}